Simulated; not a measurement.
{"formula": "C10H15LiO2S", "space_group": "P-1", "property": "band gap", "method": {"name": "HSE06, without phonons or spin–orbit coupling, but for the values that name the coupling", "program": "dft", "known_error": "In our tests on crystals of molecules or rare-gas atoms, HSE06's gap was 2 to 4.6 eV narrower than our G₀W₀'s and 3.8 narrower than one measured band gap, though 0.3 above one edge of absorption."}, "notes": ["Coordinates of k are in the reciprocal axes of the conventional cell."], "structure": {"cell": {"a": 8.164, "b": 8.022, "c": 9.783, "alpha": 100.91, "beta": 108.53, "gamma": 112.99}, "sites": [["Li", "2i", 0.0889, 0.4276, 0.4558], ["H", "2i", 0.0498, 0.0345, 0.1509], ["H", "2i", 0.0723, 0.7199, 0.0688], ["H", "2i", 0.0762, 0.2712, 0.1717], ["H", "2i", 0.1223, 0.119, 0.6829], ["H", "2i", 0.1496, 0.95, 0.5568], ["H", "2i", 0.2736, 0.8628, 0.959], ["H", "2i", 0.2821, 0.09, 0.0185], ["H", "2i", 0.3175, 0.4489, 0.0541], ["H", "2i", 0.3368, 0.8856, 0.4554], ["H", "2i", 0.3602, 0.7606, 0.2988], ["H", "2i", 0.3781, 0.9284, 0.7731], ["H", "2i", 0.3782, 0.247, 0.4941], ["H", "2i", 0.4397, 0.1736, 0.8573], ["H", "2i", 0.4381, 0.1442, 0.3512], ["H", "2i", 0.4526, 0.3761, 0.3767], ["C", "2i", 0.0078, 0.868, 0.8205], ["C", "2i", 0.0173, 0.3441, 0.8748], ["C", "2i", 0.0616, 0.6481, 0.2749], ["C", "2i", 0.0751, 0.4467, 0.6724], ["C", "2i", 0.145, 0.9921, 0.6676], ["C", "2i", 0.2192, 0.4324, 0.9419], ["C", "2i", 0.2318, 0.9643, 0.9184], ["C", "2i", 0.2797, 0.7413, 0.371], ["C", "2i", 0.3207, 0.0238, 0.8065], ["C", "2i", 0.4753, 0.2797, 0.4361], ["O", "2i", 0.021, 0.1688, 0.3373], ["O", "2i", 0.3232, 0.6246, 0.4554], ["S", "2i", 0.3033, 0.525, 0.8179]], "relaxed_in": "r²SCAN+rVV10", "starting_structure": "a measured one from the Crystallography Open Database"}, "values": {"band_gap_eV": 4.98, "gap_type": "direct", "valence_top_at": "zone-boundary point k = (0.5, −0.5, 0)", "conduction_bottom_at": "zone-boundary point k = (0.5, −0.5, 0)", "least_direct_gap_eV": 4.98, "band_gap_with_spin_orbit_eV": 4.98}, "ground_state": {"method": "r²SCAN+rVV10", "program": "dft", "energy_above_hull_meV_per_atom": 227, "band_gap_eV": 4.2, "magnetic_order": "none"}, "notes_on_the_results": {"notes": ["The conduction bands are as low at the zone-boundary point k = (0.5, 0, 0), to within 0.01 eV.", "Spin–orbit coupling doesn't change the gap in r²SCAN on this structure, and so is taken not to change HSE06's."]}, "run_times": {"this_property": ["HSE06 single point with band energies (58 atoms, 18 k-points, bands at 6 k-points): 66 s on 32 vCPUs (Intel Xeon).", "r²SCAN single point, 2 runs (58 atoms): 5 s (18 k-points) and 22 s (100 k-points) on 16 vCPUs.", "r²SCAN single point with band energies, 2 runs (58 atoms, 18 k-points): 9 s (bands at 38 k-points) and 17 s (bands at 98 k-points) on 16 vCPUs (AMD EPYC).", "r²SCAN+SOC single point with band energies (58 atoms, 18 k-points, with a search for the band edges over many further k-points): 18 s on 16 vCPUs (AMD EPYC).", "Together these used 54 vCPU-minutes.", "Of these, the runs added for a study of the band edges with spin–orbit coupling (methods run: r²SCAN, r²SCAN+SOC) used 19 vCPU-minutes.", "A calculation may also rest on runs that weren't added for it."]}}